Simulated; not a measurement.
{"formula": "PrCo3Ga2", "space_group": "P6/mmm", "property": "electric field gradients and quadrupole couplings", "method": {"name": "r²SCAN", "program": "our DFT code", "known_error": "In our tests on 74 crystals, none a known magnet or with a U, 83 quadrupole couplings lay typically 10% from the measured ones, but small ones can be far off, and in four salts with nearly degenerate d orbitals Fe's Mössbauer splittings were mostly 1.6 to 3 times too large."}, "notes": ["The gradients are for atoms at rest. Vzz is the tensor's principal value of largest size. A coupling is the size of eQVzz/h, for the isotope's tabulated quadrupole moment Q (Stone, IAEA, INDC(NDS)-0833, 2021). A site's number counts its element's sites in the structure's order.", "The gradients are those of the magnetic state, whose order, uneven filling of the orbitals or slight distortion can give a site a gradient or an asymmetry that the structure's symmetry forbids. Where it makes a site's atoms differ, the largest is given. An NQR line leaves out the hyperfine field of that order, which would split it.", "In our tests on five metals of lanthanides with 4f in the core, each relaxed in both codes, our DFT code's and VASP's gradients at atoms other than the lanthanide and Pt differed by up to a quarter, and small ones and their asymmetries by more.", "Any hyperfine field from the 4f moments of Pr is left out.", "The remaining notes are on the crystal's structure and ground state.", "Pr is calculated as trivalent, with its 4f electrons held in the core, so their moment and levels are left out. Its PAW file is pslibrary's, regenerated with an added f projector that was set by agreement with VASP.", "r²SCAN puts the magnetic metals Cr, Fe and Co too low in energy beside many of their compounds, so one that has been made can seem unstable, most of all where that element is among its competing phases.", "r²SCAN can give a metal moments that are too large, or that the real one lacks, and can choose the wrong order."], "caution": "Some of these results are doubtful; see the notes after them.", "values": {"sites": {"Pr1": {"Vzz_1e21_V_per_m2": null}, "Pr2": {"Vzz_1e21_V_per_m2": null}, "Co1": {"Vzz_1e21_V_per_m2": 0.55, "asymmetry": 0.07, "isotope": "59Co", "quadrupole_coupling_size_MHz": 5.62, "highest_NQR_line_MHz": 1.2}, "Co2": {"Vzz_1e21_V_per_m2": 0.74, "asymmetry": 0.12, "isotope": "59Co", "quadrupole_coupling_size_MHz": 7.49, "highest_NQR_line_MHz": 1.6}, "Ga": {"Vzz_1e21_V_per_m2": -9.33, "asymmetry": 0.76, "Vzz_axis": "along c", "isotope": "69Ga", "quadrupole_coupling_size_MHz": 38.6, "highest_NQR_line_MHz": 21.1}}}, "structure": {"cell": {"a": 8.956, "c": 4.017}, "sites": [["Pr", "1a", 0, 0, 0], ["Pr", "2d", "1/3", "2/3", 0.5], ["Co", "3f", 0.5, 0, 0], ["Co", "6l", 0.1833, 0.3666, 0], ["Ga", "6k", 0.3061, 0, 0.5]], "relaxed_in": "r²SCAN", "starting_structure": "a calculated one from the Materials Project"}, "ground_state": {"method": "r²SCAN", "program": "our DFT code", "energy_above_hull_meV_per_atom": 164, "magnetic_order_without_4f_moments": "antiferromagnetic"}, "notes_on_the_results": {"notes": ["In 10²¹ V/m², Vzz comes out as +13.0 (asymmetry 0.00) at Pr1 and −1.27 (asymmetry 0.00) at Pr2. That isn't given as a value, since the 4f electrons are frozen as a round shell, which leaves out their own gradient.", "By Löwdin's projections, Ga's p orbital along the axis of Vzz holds 1.01 electrons, and the two across it 0.78 each on average. These counts move charge from anions to cations, so they compare only between sites with like neighbours, and to about 0.03 electron. In our tests such counts followed large changes of a gradient, but not always those of about 10%.", "At Co1 and Co2, a coarser mesh of k-points may change the gradient by up to a quarter, or by 0.04 × 10²¹ V/m² where it is small.", "The remaining notes are on the crystal's structure and ground state.", "Another structure of this formula, one built by analogy with a form of CeCo₃Ga₂, in space group P-62m, lies 22 meV per atom below the crystal."]}, "run_times": {"this_property": ["Our DFT code, r²SCAN single point with electric field gradients, 2 runs (36 atoms, spin-polarised): 1.7 min (5×5×5 k-mesh) and 3.1 min (252 k-points) on 16 vCPUs (AMD EPYC).", "Our DFT code, r²SCAN single point (36 atoms, 252 k-points, spin-polarised): 4.0 min on 16 vCPUs (AMD EPYC).", "Together these used 2.3 vCPU-hours."]}}